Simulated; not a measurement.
{"formula": "KAgHfTe2Se", "space_group": "P2_1/m", "property": "self-trapping of a carrier as a small polaron", "of": {"carrier": "electron"}, "method": {"name": "r²SCAN+rVV10 supercell at one k-point, searched from several distortions in PBEsol, with the carrier's self-interaction avoided by taking its energy from an orbital of the distorted, neutral cell and its forces from a run with a twentieth of it", "program": "VASP 6.6.1, with our DFT code for the permittivities", "known_error": "In 34 cases in oxides and halides, of which only three were free holes, it agreed with measurement on whether a carrier traps itself."}, "notes": ["A starting distortion around a single atom was calculated for Hf, and for no other element.", "Only a few of the crystal's bonds and sites were distorted, so a trap elsewhere isn't ruled out.", "The values leave out spin–orbit coupling.", "The remaining notes are on the crystal's structure and ground state.", "r²SCAN+rVV10 puts Cu's and Ag's filled d levels too high, so such a compound's gap is typically 0.6 to 1.1 eV too narrow, and can close."], "values": {"trapping_energy_eV": 0.0}, "structure": {"cell": {"a": 8.557, "b": 4.096, "c": 10.297, "beta": 109.94}, "sites": [["K", "2e", 0.2404, 0.25, 0.2254], ["Ag", "2e", 0.4261, 0.25, 0.8989], ["Hf", "2e", 0.8219, 0.25, 0.3454], ["Te", "2e", 0.4067, 0.25, 0.6268], ["Te", "2e", 0.7803, 0.25, 0.0597], ["Se", "2e", 0.9594, 0.25, 0.627]], "relaxed_in": "r²SCAN+rVV10", "starting_structure": "a calculated one from the Open Quantum Materials Database"}, "ground_state": {"method": "r²SCAN+rVV10", "program": "our DFT code", "energy_above_hull_meV_per_atom": 0, "magnetic_order": "none"}, "notes_on_the_results": {"notes": ["The supercell has 48 atoms, and its images lie 10.9 Å apart. In that cell, at one mean-value k-point, away from Γ, VASP relaxed two starting distortions with PBEsol, in which none bound the electron, and then the likeliest of them with r²SCAN+rVV10. In r²SCAN+rVV10, at that k-point, the undistorted cell's lowest empty orbital is 73% on Hf, 11% on Te and 10% on Se, counting only what lies within spheres about the atoms, which would miss much of it if it is s-like.", "No self-trapped electron was found. From the likeliest starting structure it spread too far to count as localised in both functionals, even when the forces that it exerts on the atoms were artificially increased. So the trapping energy is given as 0. A large polaron, wider than the cell, isn't ruled out."]}, "run_times": {"this_property": ["Our DFT code, r²SCAN single point, 2 runs (12 atoms): 18 s (32 k-points) and 43 s (120 k-points) on 4 vCPUs (Intel Xeon).", "Our DFT code, r²SCAN single point with band energies, 2 runs (12 atoms, 72 k-points): 15 s (bands at 120 k-points) and 21 s (bands at 37 k-points) on 16 vCPUs.", "Our DFT code, r²SCAN DFPT permittivity and Born charges with their ground state (12 atoms, 30 k-points): 5.8 min on 16 vCPUs (Intel Xeon).", "Our DFT code, r²SCAN DFPT Γ-point phonons with their ground state (12 atoms, 30 k-points): 23 min on 16 vCPUs (Intel Xeon)."]}}